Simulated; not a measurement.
{"formula": "Gd2SnS5", "space_group": "Pbam", "property": "Bader charges", "method": {"name": "r²SCAN, with Bader's analysis of the density", "program": "our DFT code", "known_error": "In our tests on over 100 crystals, our DFT code's and VASP's mean charges of an element differed by 0.01 e in the median, and by about 0.3 e at most, in perchlorates, where our DFT code's match a calculation with all the electrons."}, "notes": ["Sites are numbered by element in the order of the structure's list, and are given only where an element's atoms differ by 0.05 e or more.", "A Bader charge is not an oxidation state: in a salt it's usually smaller, and in an alloy it also counts how the atoms share the space.", "Our own script averages the atoms' charges, and gives any maximum of the density on a bond between two like atoms of a non-metal or metalloid to those atoms.", "The values leave out spin–orbit coupling.", "The remaining notes are on the crystal's structure and ground state.", "r²SCAN can choose the wrong magnetic order, or give one to a crystal that really has none."], "caution": "The crystal's structure or ground state is in some doubt; see the notes after the results.", "values": {"mean_charges_e": {"Gd": 1.94, "Sn": 1.7, "S": -1.12}, "charges_of_unlike_sites_e": {"S1": -1.23, "S2": -1.01, "S3": -1.17}, "mean_basin_volumes_Å3": {"Gd": 16.3, "Sn": 14.6, "S": 24.5}}, "structure": {"cell": {"a": 7.794, "b": 11.368, "c": 3.836}, "sites": [["Gd", "4g", 0.0311, 0.327, 0], ["Sn", "2b", 0, 0, 0.5], ["S", "2d", 0, 0.5, 0.5], ["S", "4g", 0.1701, 0.0939, 0], ["S", "4h", 0.1737, 0.8058, 0.5]], "relaxed_in": "r²SCAN", "starting_structure": "a measured one from the Crystallography Open Database"}, "ground_state": {"method": "r²SCAN", "program": "our DFT code", "energy_above_hull_meV_per_atom": 2, "magnetic_order": "antiferromagnetic"}, "notes_on_the_results": {"notes": ["The remaining notes are on the crystal's structure and ground state.", "In r²SCAN, a gap as narrow as this crystal's is often half the real one, or less."]}, "run_times": {"this_property": ["Our DFT code, r²SCAN single point with Bader charges (16 atoms, 120 k-points, spin-polarised): 79 s on 16 vCPUs (AMD EPYC)."]}}